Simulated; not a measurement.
{"material": "AlN with Cr on 41.7% of the cation sites, stress-free", "wanted": "its permittivity, stiffness and piezoelectric constants", "series": ["AlN with 20 X on cation sites, in a cell of 48 formula units, stress-free: the element X changes", "AlN with n Cr on cation sites, in a cell of 48 formula units, stress-free: the number n changes"], "method": "Plane-wave PAW DFT in our DFT code, at 0 K, in a neutral periodic cell of 48 formula units, Al28Cr20N48, with a smooth cutoff centred at 570 eV (510 in HSE06). Structures were searched with the learned potential PET-MAD, and relaxed on the forces of r²SCAN+rVV10. The cations are in one fixed quasi-random arrangement. The cell's a and c are relaxed, and it keeps its hexagonal shape. The moments of Cr start high and parallel, and there is no Hubbard U. Values in r²SCAN, PBEsol, LDA and HSE06 are each relaxed again in that functional, on its own lattice. Gaps are between the last filled and the first empty level on four k-points that include Γ, after a search for lower electronic states. Optical permittivities and Born charges are by perturbation theory, on k-points that our DFT code refines. The ions' harmonic response, the stiffness and the Berry phases are by finite differences on the k-point (¼, ¼, ¼), and in HSE06 on those four points.", "definitions": "Permittivities are relative and at fixed strain, stiffnesses are at fixed field, and piezoelectric constants are the proper ones. All are those of one domain, with no part from moving walls, hopping defects or a change of phase. Axis 3 is c, from a cation to the anion that it bonds along c, and the tensors are averaged about it. d33f = e33/C33 and e31f = e31 − e33·C13/C33 are a clamped film's, kt² = e33²/(e33² + ε₀·ε33·C33), and the sound speed is the longitudinal one at open circuit. The effective polar frequency is that at which one vibration with all the Born charges' strength would give the ions' part of the permittivity. The shifts are means along axis 3, for a field or a strain along it, and linearity is tested only there. Coordinations are Hoppe's effective ones.", "known_errors": ["Mean errors of r²SCAN+rVV10 against measurements at room temperature, with marks that were set beforehand: undoped wurtzites' stiffness, 5% on 15 values (mark 10%); undoped wurtzites' piezoelectric constants, 17% on 6 values (mark 20%); undoped wurtzites' static permittivity, 8% on 5 values (mark 15%); AlScN's stiffness, 5% on 14 values (mark 10%) and 8% on 6 changes with doping (mark 50%); AlScN's piezoelectric constants e, 10% on 11 values (mark 20%) and 22% on 2 changes with doping (mark 50%); AlScN's piezoelectric constants d, 13% on 7 values (mark 30%); d33 in wurtzite alloys other than AlScN, 57% on 4 values (mark 30%), which misses; their gain in d33, 37% on 6 changes with doping (mark 50%); AlN alloys' coupling, 36% on 7 values (mark 30%) and 65% on 2 changes with doping (mark 50%), which misses; AlN alloys' sound speed, 6% on 5 values (mark 7%) and 20% on 3 changes with doping (mark 50%); AlN alloys' static permittivity, 19% on 8 values (mark 20%); wurtzites' optical permittivity, 12% on 11 values (mark 10%) and 37% on 5 changes with doping (mark 50%), which misses.", "For AlN and its alloys alone, the sizes were off by these amounts: static permittivity −35 to +15% (9 values); constants e −13 to +24% (14 values); constants d −22 to +28% (9 values); coupling −4 to +94% (7 values); stiffness −16 to +14% (19 values); optical permittivity −6 to −3% (3 values).", "Most alloys' measured values are films' or resonators', and laboratories differ by up to about half, so that error may not all be the method's. Strained films, GaN's piezoelectric constants and hosts other than AlN, GaN and ZnO weren't checked against measurements.", "Against denser k-meshes, in three alloys, the semilocal permittivities, stiffnesses and e33 moved by 0.2% at most, and the shears' e by under 2%.", "In 8 polar cells VASP, along our DFT code's patterns of shifts, differed on average by 12.6% in the ions' part of ε33, 1.2% in e33 and 0.3% in C33.", "In 12 nitride alloys, the standard deviation between two or three quasi-random arrangements was 0 to 8% in e33, 1 to 12% in d33f and 0 to 5% in ε33."], "doubts": ["Some of these results are doubtful; see the notes after them."], "phases": {"wurtzite": {"static_permittivity_33": {"HSE06": 14.57}, "static_permittivity_11": {"HSE06": 23.75}, "optical_permittivity_33": {"HSE06": 6.69}, "optical_permittivity_11": {"HSE06": 10.34}, "e33_C_per_m2": {"HSE06": 3.83}, "e31_C_per_m2": {"HSE06": -0.75}, "e15_C_per_m2": {"HSE06": 0.0}, "d33_pm_per_V": {"HSE06": 163.6}, "d31_pm_per_V": {"HSE06": -49.8}, "d15_pm_per_V": {"HSE06": 0.0}, "d33f_pm_per_V": {"HSE06": 32.79}, "e31f_C_per_m2": {"HSE06": -5.78}, "thickness_coupling_kt2_percent": {"HSE06": 49.3}, "C33_GPa": {"HSE06": 117}, "C11_GPa": {"HSE06": 327}, "C12_GPa": {"HSE06": 192}, "C13_GPa": {"HSE06": 153}, "C44_GPa": {"HSE06": 127}, "sound_speed_along_c_km_per_s": {"HSE06": 7.56}, "gap_eV": {"r²SCAN+rVV10": 0.03, "r²SCAN": 0.03, "PBEsol": 0.0, "LDA": 0.0, "HSE06": 0.98}, "lattice_constants_A": {"r²SCAN+rVV10": [3.199, 4.837], "r²SCAN": [3.202, 4.856], "PBEsol": [3.139, 4.967], "LDA": [3.093, 4.938], "HSE06": [3.245, 4.65]}, "no_value": {"r²SCAN+rVV10": "Its gap is under 0.3 eV, so no response was calculated.", "r²SCAN": "Its gap is under 0.3 eV, so no response was calculated.", "PBEsol": "Its gap is under 0.3 eV, so no response was calculated.", "LDA": "Its gap is under 0.3 eV, so no response was calculated."}, "what_explains_them_in_r²SCAN+rVV10": {"c_over_a": 1.512, "mean_u": 0.3982, "least_and_most_buckling_of_a_column_A": [0.41, 0.54], "volume_per_cation_site_A3": 21.44, "density_g_per_cm3": 3.983, "by_element": {"Al": {"coordination": 4.0, "bond_A": 1.887, "bader_charge_e": 2.5}, "Cr": {"coordination": 4.0, "bond_A": 1.957, "bader_charge_e": 1.55}, "N": {"coordination": 3.9, "bond_A": 1.912, "bader_charge_e": -2.1}}, "largest_shear_stress_that_the_held_shape_leaves_GPa": 1.1, "moment_muB": 60.0}}}, "changes": {"from": "AlN, stress-free", "the wurtzite phase's static permittivity along c": {"HSE06": 5.42, "methods_agree_on_the_sign": "only one method"}, "the wurtzite phase's e33, in C/m²": {"HSE06": 2.3, "methods_agree_on_the_sign": "only one method"}, "the wurtzite phase's d33 with its plane clamped, in pm/V": {"HSE06": 28.77, "methods_agree_on_the_sign": "only one method"}, "the wurtzite phase's thickness coupling kt², in %": {"HSE06": 42.2, "methods_agree_on_the_sign": "only one method"}, "the wurtzite phase's C33, in GPa": {"HSE06": -264, "methods_agree_on_the_sign": "only one method"}}, "r²SCAN+rVV10_structure_of_the_wurtzite_phase": {"cell_A": [[9.598, 0.0, 0.0], [0.0, 11.082, 0.0], [0.0, 0.0, 9.674]], "fractional_positions": {"Al": "0.9990 0.0026 0.0063; 0.1644 0.2435 0.0049; 0.9949 0.0025 0.5032; 0.1618 0.2489 0.5011; 0.9965 0.1662 0.7547; 0.1530 0.4098 0.7556; 0.0001 0.6751 0.2570; 0.1652 0.9203 0.2511; 0.9963 0.5007 0.5033; 0.9986 0.6674 0.7460; 0.1639 0.9192 0.7503; 0.3358 0.1637 0.2602; 0.5004 0.4084 0.2596; 0.5060 0.2464 0.5067; 0.5033 0.7492 0.0075; 0.5033 0.9203 0.2529; 0.5045 0.9153 0.7481; 0.8386 0.2534 0.0023; 0.6738 0.0041 0.5065; 0.8334 0.2523 0.5006; 0.6761 0.1671 0.7571; 0.8309 0.4169 0.7548; 0.6633 0.4977 0.0012; 0.8340 0.9194 0.2539; 0.6696 0.4998 0.5027; 0.8327 0.7529 0.5047; 0.6686 0.6663 0.7547; 0.8362 0.9175 0.7531", "Cr": "0.9983 0.1704 0.2479; 0.1610 0.4158 0.2415; 0.0023 0.5056 0.9982; 0.1684 0.7514 0.9953; 0.1738 0.7517 0.4985; 0.3367 0.0007 0.9920; 0.4961 0.2462 0.9894; 0.3338 0.9904 0.4975; 0.3324 0.1692 0.7385; 0.4922 0.4188 0.7416; 0.3306 0.4971 0.9973; 0.3322 0.6603 0.2462; 0.3260 0.4985 0.4983; 0.5018 0.7521 0.4924; 0.3382 0.6599 0.7480; 0.6643 0.0006 0.9933; 0.6676 0.1672 0.2401; 0.8354 0.4208 0.2433; 0.8361 0.7526 0.9976; 0.6686 0.6638 0.2432", "N": "0.9992 0.9984 0.1993; 0.1755 0.2412 0.1996; 0.9964 0.1665 0.4475; 0.1534 0.4120 0.4440; 0.9980 0.0024 0.6986; 0.1501 0.2512 0.6946; 0.9982 0.1664 0.9527; 0.1590 0.4033 0.9516; 0.9996 0.5143 0.1971; 0.1622 0.7566 0.1995; 0.9945 0.6664 0.4519; 0.1521 0.9203 0.4468; 0.9952 0.5008 0.7022; 0.1600 0.7542 0.7019; 0.9988 0.6708 0.9454; 0.1613 0.9234 0.9475; 0.3351 0.9995 0.2039; 0.4928 0.2476 0.1959; 0.3344 0.1722 0.4577; 0.5078 0.4107 0.4553; 0.3354 0.9910 0.7016; 0.5154 0.2435 0.7028; 0.3229 0.1669 0.9393; 0.5022 0.4171 0.9425; 0.3373 0.4881 0.2009; 0.5017 0.7568 0.2040; 0.3378 0.6637 0.4484; 0.5176 0.9223 0.4477; 0.3124 0.4905 0.6990; 0.5138 0.7541 0.6925; 0.3416 0.6694 0.9527; 0.5013 0.9072 0.9454; 0.6684 0.9957 0.1934; 0.8334 0.2517 0.1996; 0.6705 0.1670 0.4462; 0.8334 0.4171 0.4469; 0.6714 0.0022 0.7047; 0.8348 0.2518 0.6983; 0.6800 0.1719 0.9532; 0.8281 0.4159 0.9526; 0.6571 0.4930 0.1976; 0.8386 0.7565 0.1977; 0.6742 0.6644 0.4444; 0.8329 0.9177 0.4498; 0.6759 0.5049 0.6973; 0.8331 0.7521 0.7025; 0.6613 0.6624 0.9532; 0.8392 0.9213 0.9480"}}, "notes_on_the_results": {"doubts": ["In the wurtzite phase our DFT code warned of changed_orbitals, changed_order and unconfirmed_state."]}, "run_times": ["one phase's search with PET-MAD, and its r²SCAN+rVV10 relaxations in our DFT code (96 atoms): 947 s on 4 vCPUs (AMD EPYC).", "one phase's search with PET-MAD, and its r²SCAN+rVV10 relaxations in our DFT code (96 atoms): 473 s on 8 vCPUs (AMD EPYC).", "r²SCAN+rVV10 relaxations and responses to fields and strains, for 1 phase, in our DFT code (96 atoms): 26 s on one H200.", "the phases relaxed again in r²SCAN, in our DFT code, with steps from PET-MAD (96 atoms): 154 s on 4 vCPUs (AMD EPYC).", "r²SCAN relaxations and responses to fields and strains, for 1 phase, in our DFT code (96 atoms): 18 s on one H200.", "the phases relaxed again in PBEsol, in our DFT code, with steps from PET-MAD (96 atoms): 798 s on 4 vCPUs (AMD EPYC).", "PBEsol relaxations and responses to fields and strains, for 1 phase, in our DFT code (96 atoms): 14 s on one H100.", "the phases relaxed again in LDA, in our DFT code, with steps from PET-MAD (96 atoms): 934 s on 4 vCPUs (AMD EPYC).", "LDA relaxations and responses to fields and strains, for 1 phase, in our DFT code (96 atoms): 23 s on one H200.", "HSE06 relaxations and responses to fields and strains, for 1 phase, in our DFT code (96 atoms): 787 s on one H200."]}